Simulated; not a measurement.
{"formula": "La2NiOsO6", "space_group": "R-3", "property": "effective masses", "method": {"name": "r²SCAN+U without spin–orbit coupling or phonons, as the bare bands' conductivity masses, averaged over each edge's carriers at 300 K", "program": "The DFT code and BoltzTraP2 26.3.1"}, "notes": ["A carrier's mass is the harmonic mean over directions.", "The distance to the next band is the least at one k-point, among the states within 0.1 eV of the edge.", "A density-of-states mass is that of one band with both spins which would hold as many carriers.", "Spin–orbit coupling on its heavy atoms can change the masses markedly.", "The moments are held in their order, which a real crystal may have lost at 300 K. Another order, even of nearly the same energy, can halve or double a heavy mass.", "These masses can depend strongly on the U, and with the same U two codes differed by a quarter in one of our tests. Real carriers in such a crystal may hop as small polarons, which are left out.", "Coordinates of k are in the reciprocal axes of the conventional cell.", "The remaining notes are on the crystal's structure and ground state.", "With spin–orbit coupling a gap in r²SCAN+U is usually too narrow, so it needn't be nearer the real one than the gap without.", "The magnetic orders were compared without spin–orbit coupling, which is strong on Os, and can change which is lowest.", "r²SCAN+U can choose the wrong magnetic order, or give one to a crystal that really has none."], "caution": "Some of these results are doubtful; see the notes after them.", "values": {"electron_mass_mₑ": 2.3, "electron_masses_by_direction_mₑ": {"in the ab plane": 2.4, "along c": 2.1}, "electron_density_of_states_mass_mₑ": 2.7, "effective_density_of_conduction_states_at_300_K_per_cm3": 1.1e+20, "conduction_bottom_at": "zone-boundary point k = (0.5, 0, 0.5)", "distance_to_the_next_conduction_band_of_its_spin_eV": 0.23, "distance_to_the_conduction_bottom_of_the_other_spin_eV": 1.15, "hole_mass_mₑ": 5.4, "hole_masses_by_direction_mₑ": {"in the ab plane": 11, "along c": 2.7}, "hole_density_of_states_mass_mₑ": 7.9, "effective_density_of_valence_states_at_300_K_per_cm3": 5.6e+20, "valence_top_at": "near k = (0.17, 0.14, 1.46)", "distance_to_the_next_valence_band_of_its_spin_eV": 2.04, "distance_to_the_valence_top_of_the_other_spin_eV": 0.3}, "structure": {"cell": {"a": 5.732, "c": 12.986}, "sites": [["La", "6c", 0, 0, 0.252], ["Ni", "3a", 0, 0, 0], ["Os", "3b", 0, 0, 0.5], ["O", "18f", 0.0014, 0.4182, 0.2474]], "relaxed_in": "r²SCAN+U (U = 2.4 eV on Ni)", "starting_structure": "a calculated one from the Alexandria database"}, "ground_state": {"method": "r²SCAN+U", "program": "dft", "energy_above_hull_meV_per_atom": 60, "magnetic_order": "ferrimagnetic"}, "notes_on_the_results": {"notes": ["The gap of these bands, 0.56 eV, is well under HSE06's, 1.73, but HSE06 can overstate the gaps of such compounds, so either may be the nearer.", "The real crystal may be a metal, without these band edges.", "The remaining notes are on the crystal's structure and ground state.", "The crystal has moments on Os, which has no U, and in our tests on such compounds the gap in r²SCAN+U was typically a third of HSE06's."], "on_the_method": {"known_error": "We have no test on magnets or on bands as narrow as its holes', whose masses depend strongly on the functional and the U, and whose real carriers often hop as small polarons."}}, "run_times": {"this_property": ["r²SCAN+U single point with band energies, 5 runs (10 atoms, 7×7×7 k-mesh, spin-polarised): from 12 s (bands at 78 k-points) to 27 s (bands at 320 k-points) on 16 vCPUs (Intel Xeon), summing to 91 s.", "BoltzTraP2, band interpolation and Boltzmann transport (10 atoms, 4 bands, 394 irreducible k-points): 6 s on 4 vCPUs (AMD EPYC).", "Together these used 25 vCPU-minutes."]}}